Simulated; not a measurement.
{"formula": "Co2VGa", "space_group": "Fm-3m", "property": "Raman spectrum", "method": {"name": "harmonic modes at Γ, from force constants by displacements in r²SCAN", "program": "The DFT code, with our own scripts for the modes and their symmetries", "known_error": "In our tests on 8 metals, half of 23 measured Raman lines were met within 2.1%, but three were 13 to 15% off."}, "notes": ["The lines' areas aren't calculated.", "Scattering by magnons is left out.", "The k-points can move a metal's low modes far: in our tests a denser mesh raised one by half in one metal, and made a large imaginary one real in another.", "The remaining notes are on the crystal's structure and ground state.", "r²SCAN can give a metal moments that are too large, or that the real one lacks, and can choose the wrong order."], "caution": "Some of these results are doubtful; see the notes after them.", "structure": {"cell": {"a": 5.718}, "sites": [["Co", "8c", 0.25, 0.25, 0.25], ["V", "4a", 0, 0, 0], ["Ga", "4b", 0.5, 0.5, 0.5]], "relaxed_in": "r²SCAN", "starting_structure": "a measured one from the Crystallography Open Database"}, "values": {"lines_allowed_by_symmetry": 1, "strongest_line_cm-1": 242, "strongest_line_percent_of_area": null, "strongest_line_efficiency_1e-9_per_cm_per_sr": null, "total_efficiency_1e-9_per_cm_per_sr": null, "lines": [{"frequency_cm-1": 242, "symmetry": "T2g", "kinetic_energy_and_motion": "Co 100%"}], "optical_modes_by_where_symmetry_allows_them": {"Raman": "T2g", "infrared": "2T1u"}}, "ground_state": {"method": "r²SCAN", "program": "dft", "energy_above_hull_meV_per_atom": 0, "magnetic_order": "ferromagnetic"}, "notes_on_the_results": {"notes": ["In r²SCAN the crystal has no gap, so any laser would be in resonance.", "A separate calculation of its harmonic spectrum, by frozen waves, found no imaginary mode at its own wavevectors."]}, "run_times": {"this_property": ["r²SCAN finite-difference Γ-point phonons with their ground state (4 atoms, 16×16×16 k-mesh, spin-polarised): 97 s on 16 vCPUs (AMD EPYC)."]}}